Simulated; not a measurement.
{"formula": "TiAg", "space_group": "P4/nmm", "property": "relaxed structure and ground state", "method": {"name": "vdW-DF2", "program": "VASP 6.6.1", "in_general": "The crystal is relaxed with density functional theory in VASP, a plane-wave PAW code, using vdW-DF2, a nonlocal van der Waals functional, with spin. DFT starts from a learned potential's guess (PET-MAD or PET-OMat) where that lies near the starting structure, and from the starting structure too where the guess goes far. A few collinear magnetic orders are tried wherever a moment survives, and the relaxation keeps the starting symmetry unless such an order lowers it. All this is at 0 K, for perfectly ordered crystals, without zero-point energy, spin–orbit coupling or a Hubbard U. VASP gives the energies, forces and stresses, and our own optimiser moves the atoms and the cell, with the stress corrected for the finite cutoff."}, "structure": {"origin_choice": 2, "cell": {"a": 2.985, "c": 8.49}, "sites": [["Ti", "2c", 0.25, 0.25, 0.1107], ["Ag", "2c", 0.25, 0.25, 0.6351]], "relaxed_in": "vdW-DF2", "starting_structure": "a calculated one from the Materials Project", "before_relaxation": {"space_group": "P4/nmm", "origin_choice": 2, "cell": {"a": 2.904, "c": 8.133}, "sites": [["Ti", "2c", 0.25, 0.25, 0.1165], ["Ag", "2c", 0.25, 0.25, 0.6267]]}}, "values": {"volume_Å3_per_atom": 18.92, "density_g_per_cm3": 6.84, "formation_energy_eV_per_atom": -0.057, "band_gap_eV": 0.0, "magnetic_order": "none"}, "notes_on_the_results": {"notes": ["Relaxed TiAg: space group P4/nmm, 4 atoms in the primitive cell, 18.92 Å³ per atom, 6.84 g/cm³", "Neighbours: Ti has 8 Ti (4 at 2.83 and 4 at 2.99 Å) and 4 Ag at 3.02 Å [cuboctahedron]. Ag has 8 Ag (4 at 2.99 and 4 at 3.12 Å) and 4 Ti at 3.02 Å [cuboctahedron].", "Formation energy: −0.057 eV per atom, from hcp Ti (space group P6_3/mmc) and fcc Ag (space group Fm-3m).", "Magnetism: no moments. No lower state came from starting with parallel spins.", "Band gap (vdW-DF2): none, so it is a metal. The density of states at the Fermi level, averaged over about 0.1 eV, is 0.59 per eV per atom."]}, "run_times": {"this_calculation": ["VASP, vdW-DF2 single point, 3 runs (4 atoms, light settings): from 27 s (72 k-points, spin-polarised) to 44 s (324 k-points, spin-polarised) on 16 vCPUs (AMD EPYC), summing to 1.7 min.", "The learned potential PET-OMat, finite-difference Hessian to precondition DFT's relaxation, 2 runs (4 atoms): 9 to 10 s each on 4 vCPUs (AMD EPYC).", "VASP, vdW-DF2 relaxation, 2 runs (4 atoms, 5 steps): 3.3 min (256 k-points) and 6.7 min (1,568 k-points) on 16 vCPUs (AMD EPYC).", "VASP, vdW-DF2 single point with band energies (4 atoms, 588 k-points, bands at 156 k-points): 81 s on 16 vCPUs (Intel Xeon).", "Together these used 3.5 vCPU-hours."]}}